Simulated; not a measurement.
{"formula": "Sn4Te3Se", "space_group": "Cmmm", "property": "electric field gradients and quadrupole couplings", "method": {"name": "r²SCAN+rVV10", "program": "dft", "known_error": "In our tests on 74 crystals, 83 quadrupole couplings of various elements lay typically 10% from the measured ones, and within 25% four times in five, though small ones can be far off."}, "notes": ["The gradients are for atoms at rest. Vzz is the tensor's principal value of largest size. A site's number counts its element's sites in the structure's order.", "Spin–orbit coupling is left out, which can move the gradients at and beside Sn and Te. In our tests it moved some heavy elements' by next to nothing, and Bi's in Bi₂Se₃ by over half."], "caution": "Some of these results are doubtful; see the notes after them.", "values": {"sites": {"Sn1": {"Vzz_1e21_V_per_m2": -3.77, "asymmetry": 0.03}, "Sn2": {"Vzz_1e21_V_per_m2": 3.76, "asymmetry": 0.0}, "Te1": {"Vzz_1e21_V_per_m2": -2.53, "asymmetry": 0.98}, "Te2": {"Vzz_1e21_V_per_m2": -3.86, "asymmetry": 0.93}, "Se": {"Vzz_1e21_V_per_m2": -1.89, "asymmetry": 0.76, "Vzz_axis": "along a"}}}, "structure": {"cell": {"a": 8.828, "b": 12.493, "c": 4.419}, "sites": [["Sn", "4g", 0.239, 0, 0], ["Sn", "4j", 0, 0.2441, 0.5], ["Te", "2c", 0.5, 0, 0.5], ["Te", "4e", 0.25, 0.25, 0], ["Se", "2d", 0, 0, 0.5]], "relaxed_in": "r²SCAN+rVV10", "starting_structure": "a calculated one from the Alexandria database"}, "ground_state": {"method": "r²SCAN+rVV10", "program": "dft", "energy_above_hull_meV_per_atom": 23, "magnetic_order": "none"}, "notes_on_the_results": {"notes": ["By Löwdin's projections, Se's p orbital along the axis of Vzz holds 1.52 electrons, and the two across it 1.49 each on average. These counts move charge from anions to cations, so they compare only between sites with like neighbours, and to about 0.03 electron. In our tests an imbalance of under 0.2 electron followed the gradient poorly.", "At Sn1, Sn2, Te1 and Te2, a coarser mesh of k-points may change the gradient by up to a quarter, or by 0.04 × 10²¹ V/m² where it is small.", "Where the asymmetry is near 1, Vzz's sign and axis say little.", "The remaining notes are on the crystal's structure and ground state.", "The ground state's bands, in r²SCAN+rVV10, touch or overlap only slightly, and that functional can close a real gap."]}, "run_times": {"this_property": ["r²SCAN+rVV10 single point with electric field gradients, 2 runs (8 atoms): 16 s (768 k-points) and 27 s (1,920 k-points) on 16 vCPUs (AMD EPYC).", "r²SCAN+rVV10 single point (8 atoms, 384 k-points): 12 s on 16 vCPUs (AMD EPYC).", "Together these used 15 vCPU-minutes."]}}